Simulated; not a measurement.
{"formula": "MgNi2WO6", "space_group": "R3", "property": "effective masses", "method": {"name": "r²SCAN+U without spin–orbit coupling or phonons, as the bare bands' conductivity masses, averaged over each edge's carriers at 300 K", "program": "The DFT code and BoltzTraP2 26.3.1"}, "notes": ["A carrier's mass is the harmonic mean over directions.", "The distance to the next band is the least at one k-point, among the states within 0.1 eV of the edge.", "Spin–orbit coupling on its heavy atoms can change the masses markedly.", "The moments are held in their order, which a real crystal may have lost at 300 K. Another order, even of nearly the same energy, can halve or double a heavy mass.", "These masses can depend strongly on the U, and with the same U two codes differed by a quarter in one of our tests. Real carriers in such a crystal may hop as small polarons, which are left out.", "The remaining notes are on the crystal's structure and ground state.", "In our tests on oxides of divalent Mn or Ni, the gap in r²SCAN with a U was mostly too narrow, by up to 1.8 eV.", "r²SCAN+U can choose the wrong magnetic order, or give one to a crystal that really has none."], "caution": "Some of these results are doubtful; see the notes after them.", "structure": {"cell": {"a": 5.095, "c": 13.888}, "sites": [["Mg", "3a", 0, 0, 0], ["Ni", "3a", 0, 0, 0.2076], ["Ni", "3a", 0, 0, 0.7053], ["W", "3a", 0, 0, 0.506], ["O", "9b", 0, 0.3605, 0.7735], ["O", "9b", 0.0053, 0.7096, 0.6011]], "relaxed_in": "r²SCAN+U (U = 2.4 eV on Ni and 3 eV on W)", "starting_structure": "a calculated one from the Alexandria database"}, "values": {"electron_mass_mₑ": 6.7, "electron_masses_by_direction_mₑ": {"in the ab plane": 5.8, "along c": 9.6}, "electron_density_of_states_mass_mₑ": 11, "effective_density_of_conduction_states_at_300_K_per_cm3": 9.5e+20, "distance_to_the_next_conduction_band_of_its_spin_eV": 0.01, "hole_mass_mₑ": 4.8, "hole_masses_by_direction_mₑ": {"in the ab plane": 3.3, "along c": 47}, "hole_density_of_states_mass_mₑ": 9.1, "effective_density_of_valence_states_at_300_K_per_cm3": 6.9e+20, "distance_to_the_next_valence_band_of_its_spin_eV": 0.05}, "ground_state": {"method": "r²SCAN+U", "program": "dft", "energy_above_hull_meV_per_atom": 63, "magnetic_order": "antiferromagnetic"}, "notes_on_the_results": {"notes": ["The magnetic cell is twice as large as the crystal's primitive cell. That folds the bands, so the next band can be the same one, brought from another wavevector."], "on_the_method": {"known_error": "We have no test on magnets or on bands as narrow as its electrons' and holes', whose masses depend strongly on the functional and the U, and whose real carriers often hop as small polarons."}}, "run_times": {"this_property": ["r²SCAN+U single point with band energies, 6 runs (20 atoms, 256 k-points, spin-polarised): from 15 s (bands at 1 k-point) to 94 s (bands at 320 k-points) on 16 vCPUs (AMD EPYC), summing to 5.2 min.", "BoltzTraP2, band interpolation and Boltzmann transport (20 atoms, 16 bands, 315 irreducible k-points): 12 s on 4 vCPUs (AMD EPYC).", "Together these used 84 vCPU-minutes."]}}